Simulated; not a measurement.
{"material": "amorphous W₈₀Mo₂₀", "nominal_atomic_percent": {"Mo": 20.0, "W": 80.0}, "how_its_cells_were_made": "The learned potential PET-MAD-S 1.6 cooled 6 melts of about 100 atoms (starting temperature 2900 to 3300 K) at 25 to 230 K/ps, with its pressure corrected to DFT's, to 45% of their starting temperature, and then to 300 K in a few ps. VASP, in r²SCAN at one k-point, without spin, then relaxed each glass's atoms and volume at 0 K. So fast a quench leaves more disorder than a real glass has, and the composition may really crystallise or unmix.", "cell": "Number 5 of 5. One cell's values scatter about the glass's.", "atoms_in_the_cell": {"Mo": 20, "W": 80}, "structure": {"method": "A learned potential's quench, relaxed in r²SCAN by VASP.", "cubic_cell_side_angstrom": 11.8, "positions_angstrom": {"Mo": [[7.13, 4.71, 3.96], [3.16, 7.39, 3.37], [3.19, 7.63, 10.88], [4.69, 9.4, 3.88], [9.53, 1.84, 2.23], [9.86, 11.59, 9.91], [0.9, 3.6, 5.4], [1.22, 5.23, 8.13], [2.57, 10.53, 10.53], [3.58, 2.74, 5.8], [10.11, 6.69, 0.04], [5.43, 5.19, 11.63], [1.64, 3.38, 0.75], [9.93, 9.57, 7.6], [7.67, 6.77, 10.07], [8.64, 6.16, 5.26], [4.99, 5.19, 2.5], [6.7, 8.93, 8.46], [9.12, 7.23, 7.85], [7.79, 11.25, 8.15]], "W": [[3.56, 9.59, 1.22], [5.97, 1.11, 6.48], [3.18, 0.2, 7.76], [6.34, 11.45, 4.17], [1.23, 8.4, 0.83], [2.28, 7.45, 8.34], [4.57, 5.23, 5.01], [9.98, 2.47, 9.51], [1.97, 1.7, 3.43], [9.42, 4.6, 2.3], [6.86, 0.87, 1.7], [8.71, 1.92, 6.87], [2.36, 4.46, 3.42], [6.36, 10.13, 1.72], [9.07, 9.11, 10.14], [0.71, 3.33, 10.04], [5.73, 2.44, 11.05], [8.96, 10.95, 3.27], [8.28, 4.36, 10.97], [0.66, 8.06, 3.87], [6.58, 6.34, 6.97], [5.47, 9.19, 10.85], [8.27, 8.61, 0.79], [3.35, 4.45, 10.15], [1.03, 5.94, 10.95], [1.24, 0.68, 6.11], [10.67, 0.22, 7.47], [4.5, 7.79, 6.29], [11.4, 1.32, 0.09], [2.46, 9.45, 5.9], [4.71, 2.49, 8.41], [11.7, 3.24, 2.82], [10.92, 5.53, 6.73], [11.29, 2.89, 7.39], [3.68, 0.12, 5.04], [1.92, 10.34, 3.26], [2.04, 0.43, 0.87], [5.38, 7.7, 1.24], [6.23, 7.27, 3.88], [7.78, 1.91, 4.25], [9.89, 8.49, 5.02], [11.76, 10.29, 11.23], [5.33, 10.4, 6.55], [2.09, 6.35, 5.66], [7.34, 8.76, 5.85], [11.52, 10.46, 5.22], [8.54, 11.24, 5.71], [11.38, 5.76, 4.24], [0.11, 7.92, 6.7], [10.94, 9.38, 2.19], [0.77, 0.72, 9.32], [4.72, 0.03, 0.08], [2.99, 5.72, 0.99], [4.18, 0.15, 2.55], [10.66, 1.27, 4.82], [10.8, 3.95, 0.16], [4.98, 6.92, 9.11], [5.11, 2.51, 3.78], [11.64, 0.13, 2.53], [7.22, 11.3, 10.9], [0.36, 5.98, 1.79], [8.58, 4.51, 7.9], [9.62, 7.22, 2.67], [3.9, 5.04, 7.5], [3.81, 9.41, 8.53], [9.35, 11.08, 0.73], [2.13, 2.76, 7.89], [9.68, 3.67, 5.0], [0.91, 10.22, 8.1], [6.47, 3.64, 6.45], [10.5, 5.29, 9.46], [5.26, 11.66, 9.26], [4.11, 2.76, 1.29], [7.32, 2.03, 9.07], [11.59, 8.12, 9.65], [3.07, 1.65, 10.44], [6.94, 3.43, 1.58], [8.57, 1.8, 11.6], [7.46, 6.11, 1.28], [6.19, 4.56, 9.18]]}}, "density": {"method": "The volume that VASP's r²SCAN gave after the learned potential's quench.", "known_error": "Against 31 measured amorphous metals it was 3% high on average, and its root-mean-square error in a change was 9%.", "g_per_cm3": 16.8}, "resistivity": {"method": "Calculated by the Kubo–Greenwood formula, in r²SCAN without spin, by our plane-wave PAW DFT code, at 500 eV on a shifted 3×3×3 mesh. The formula's delta function is broadened to a half-width of 0.1 eV at 1/e of its height. The conductivity is averaged over the axes. The structure is VASP's relaxed one, with no thermal motion, so the temperature enters only by the Fermi function. Spin–orbit coupling, localisation beyond the cell, and a real sample's impurities, voids and surfaces are left out.", "known_error": "It narrowly missed our bar on 93 measured amorphous metals with under 40% of Mn, Fe and Co. It was about 10% low on average, and the root-mean-square error of the logarithm was 26% (32% among films), against 53% for one constant. By a split made afterwards, the 71 that are based on transition metals give 21% against 28%, with 83% of clearly different pairs in the right order, where our bar is 85%. All ten that measure over 300 µΩ cm came out at 0.4 to 0.7 of that. Only one of the 93 held nitrogen, and none was a boride or phosphide of an early transition metal.", "cautions": ["Some of these results are doubtful; see the notes after them."], "at_300_k_microohm_cm": 125.0, "at_other_broadenings_microohm_cm": {"0.05 eV": 128.0, "0.2 eV": 121.0, "0.4 eV": 116.0}, "notes_on_the_results": {"cautions": ["In this cell, Bragg reflections are stronger than in most of our glasses, and such partial order can lower the resistivity.", "In this cell, the program found no broadening at which the conductivity is level at 300 K.", "Among the checked alloys that were calculated at 100 to 200 µΩ cm, one constant did as well as this method (22%), so a small difference from another such alloy may not be real."]}}, "density_of_states": {"method": "Our sums over the same levels, in r²SCAN without spin, by our plane-wave PAW DFT code, each broadened by exp(−x²/s²) with s = 0.15 eV, and counting both spins.", "known_error": "It wasn't checked against measurements. A measured Sommerfeld coefficient is larger than the bare one, by the electrons' coupling to vibrations and spins.", "at_the_fermi_level_per_ev_and_atom": 0.71}, "run_times": ["r²SCAN ground state and Kubo–Greenwood sums in our DFT code (100 atoms): 337 s on 16 vCPUs (AMD EPYC)."]}